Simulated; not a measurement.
{"formula": "Ba2Cu3VS6", "space_group": "C2/c", "property": "band gap under pressure", "method": {"name": "r²SCAN, from cells of slightly less and more volume with the shape and atoms relaxed, at 0 K", "program": "dft", "known_error": "In our tests of r²SCAN on nine mostly stiff crystals without moments, the gap's dE/d ln V was on average 1.0 eV from the measured one and its dE/dP 7 meV per GPa, though a soft crystal's error per GPa can be many times that."}, "notes": ["The remaining notes are on the crystal's structure and ground state.", "r²SCAN puts Cu's and Ag's filled d levels too high, so such a compound's gap is typically 0.6 to 1.1 eV too narrow, and can close."], "caution": "Some of these results are doubtful; see the notes after them.", "structure": {"cell": {"a": 15.148, "b": 8.961, "c": 10.634, "beta": 133.05}, "sites": [["Ba", "8f", 0.1819, 0.0334, 0.0571], ["Cu", "4e", 0, 0.6651, 0.25], ["Cu", "8f", 0.0103, 0.3348, 0.508], ["V", "4e", 0, 0.3609, 0.25], ["S", "8f", 0.1139, 0.5005, 0.9812], ["S", "8f", 0.1214, 0.1871, 0.7399], ["S", "8f", 0.1209, 0.2268, 0.2554]], "relaxed_in": "r²SCAN", "starting_structure": "a calculated one from the Materials Project"}, "values": {"gap_slope_with_pressure_meV_per_GPa": 0.5, "gap_slope_with_log_volume_eV": -0.02, "least_direct_gap_slope_with_log_volume_eV": -0.16, "hydrostatic_bulk_modulus_GPa": 39.5}, "ground_state": {"method": "r²SCAN", "program": "dft", "energy_above_hull_meV_per_atom": 23, "band_gap_eV": 0.8, "magnetic_order": "none"}, "notes_on_the_results": {"notes": ["With 2% less and more volume (steps of 0.02 in ln V), and the shape and atoms relaxed, the pressure changes by +0.84 and −0.74 GPa, which is a bulk modulus of 39.5 GPa. Each 1% of volume changes a by 0.32%, b by 0.29% and c by 0.09%, and the angles too.", "The r²SCAN gap changes by +1 meV when squeezed and by 0 meV when stretched, so dE/d ln V is −0.02 eV and dE/dP is 0.5 meV per GPa.", "The least direct gap changes by +4 meV when squeezed and by −3 meV when stretched, so its dE/d ln V is −0.16 eV and its dE/dP is 4.1 meV per GPa.", "A slope of under 1 eV in the volume is within the method's error, so even its sign is unsure."]}, "run_times": {"this_property": ["r²SCAN relaxation in a fixed cell, 9 runs (24 atoms, 96 k-points): from 28 s (2 steps) to 78 s (6 steps) on 16 vCPUs (AMD EPYC), summing to 6.6 min.", "r²SCAN single point with band energies, 3 runs (24 atoms, 45 k-points, bands at 54 k-points): 24 to 27 s each on 16 vCPUs (AMD EPYC), summing to 77 s.", "Together these used 2.1 vCPU-hours."]}}